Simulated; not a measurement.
{"formula": "NaBr", "space_group": "Fm-3m", "property": "an insulator's quasiparticle gap, as photoemission measures it", "method": {"name": "a repeat of G₀W₀, starting from the crystal as relaxed in r²SCAN+rVV10", "program": "VASP 6.6.1", "settings": {"start": "r²SCAN"}, "as_run": ["G₀W₀ was repeated only on a coarser k-mesh and with the smaller bases, with no estimate of the repeat's own error. The corrections for finer meshes and for the largest basis are our DFT code's in both results, and are unchecked."], "by_quantity": ["band gap, least direct gap: G₀W₀ from r²SCAN"], "the_first_calculation_in_general": "One step of many-body perturbation theory corrects a starting functional's band edges for screened exchange and correlation. Excitons, phonons and spin–orbit coupling, which usually lower absorption edges, are left out. Started from r²SCAN it averaged 0.1 eV above 24 simple solids' measured gaps, and started from HSE06 0.3, scattering by 0.2. From r²SCAN, shallow filled d levels left gaps too narrow, by 1.4 eV in CuCl and 0.5 in ZnO, probably partly because our basis is incomplete. Our DFT code calculates the quasiparticle levels. Our own scripts extrapolate them in plane waves and k-points, interpolate the corrections onto the crystal's denser bands, and for heavy atoms may estimate spin–orbit coupling from its effect in r²SCAN."}, "notes": ["VASP repeated G₀W₀ from r²SCAN on the ground state's structure, with its own PAW files, on 64 k-points. VASP also repeated the runs that extrapolate the basis, up to a cutoff of 400 eV in the screening, on a coarse mesh. The corrections for finer meshes and higher cutoffs are our DFT code's."], "caution": "Some of these results are doubtful; see the notes after them.", "values": {"band_gap_by_G₀W₀_from_r²SCAN_in_eV": 7.35, "least_direct_gap_by_G₀W₀_from_r²SCAN_in_eV": 7.35, "excess_of_the_least_direct_gap_over_the_band_gap_by_G₀W₀_from_r²SCAN_in_eV": 0}, "structure": {"cell": {"a": 5.897}, "sites": [["Na", "4a", 0, 0, 0], ["Br", "4b", 0.5, 0.5, 0.5]], "relaxed_in": "r²SCAN+rVV10", "starting_structure": "a measured one from the Crystallography Open Database"}, "notes_on_the_results": {"notes": ["Band gap by G₀W₀: 7.35 eV with VASP's runs in place of those of our DFT code, against 7.30 from our DFT code alone.", "G₀W₀ was repeated only on a coarser k-mesh and with the smaller bases, with no estimate of the repeat's own error. The corrections for finer meshes and for the largest basis are our DFT code's in both results, and are unchecked."]}, "run_times": {"this_calculation": ["VASP, G₀W₀@r²SCAN quasiparticle energies with their ground state, 4 runs (2 atoms): from 39 s (2×2×2 k-mesh, 128 bands, 100 eV screening cutoff) to 3.4 min (2×2×2 k-mesh, 944 bands, 400 eV screening cutoff) on 16 vCPUs, summing to 8.5 min."]}}